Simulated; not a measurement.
{"formula": "La2PtSn3", "space_group": "Cm", "property": "electric field gradients and quadrupole couplings", "method": {"name": "r²SCAN", "program": "dft", "known_error": "These runs use's own PAW data, which differ from the ground state's."}, "notes": ["The gradients are for atoms at rest. Vzz is the tensor's principal value of largest size. A coupling is the size of eQVzz/h, for the isotope's tabulated quadrupole moment Q (Stone, IAEA, INDC(NDS)-0833, 2021). A site's number counts its element's sites in the structure's order.", "Spin–orbit coupling is left out, which can move the gradients at and beside Pt and Sn. In our tests it moved some heavy elements' by next to nothing, and Bi's in Bi₂Se₃ by over half.", "We haven't compared a gradient at Pt with measurement, so the known error doesn't cover it."], "caution": "Some of these results are doubtful; see the notes after them.", "structure": {"cell": {"a": 11.694, "b": 4.721, "c": 7.599, "beta": 130.41}, "sites": [["La", "2a", 0, 0, 0], ["La", "2a", 0.1257, 0, 0.6077], ["Pt", "2a", 0.3866, 0, 0.5759], ["Sn", "2a", 0.3912, 0, 0.2146], ["Sn", "2a", 0.6819, 0, 0.9478], ["Sn", "2a", 0.7465, 0, 0.4177]], "relaxed_in": "r²SCAN", "starting_structure": "a calculated one from the Alexandria database"}, "values": {"sites": {"La1": {"Vzz_1e21_V_per_m2": 3.01, "asymmetry": 0.39, "isotope": "139La", "quadrupole_coupling_size_MHz": 15.0, "highest_NQR_line_MHz": 3.16}, "La2": {"Vzz_1e21_V_per_m2": 8.57, "asymmetry": 0.88, "isotope": "139La", "quadrupole_coupling_size_MHz": 42.7, "highest_NQR_line_MHz": 8.39}, "Pt": {"Vzz_1e21_V_per_m2": -8.29, "asymmetry": 0.35, "Vzz_axis": "along b"}, "Sn1": {"Vzz_1e21_V_per_m2": -11.4, "asymmetry": 0.69}, "Sn2": {"Vzz_1e21_V_per_m2": -9.57, "asymmetry": 0.12}, "Sn3": {"Vzz_1e21_V_per_m2": 20.4, "asymmetry": 0.66}}}, "ground_state": {"method": "r²SCAN", "program": "dft", "energy_above_hull_meV_per_atom": 70, "magnetic_order": "none"}, "notes_on_the_results": {"notes": ["By Löwdin's projections in the DFT code, Pt's d orbitals hold 9.03 electrons, and dxy + dx²−y² − (dxz + dyz)/2 − dz² is +0.02, with z along the axis of Vzz. These counts move charge from anions to cations, so they compare only between sites with like neighbours, and to about 0.03 electron. A positive imbalance makes Vzz more positive, but uneven p orbitals, which aren't counted, often outweigh it.", "The gradient at Pt is what is left of large parts that cancel.", "At La1, La2, Sn1, Sn2 and Sn3, a coarser mesh of k-points may change the gradient by up to a quarter, or by 0.04 × 10²¹ V/m² where it is small.", "Where the asymmetry is near 1, Vzz's sign and axis say little."]}, "run_times": {"this_property": ["r²SCAN single point with electric field gradients (6 atoms, 2,673 k-points): 49 s on 16 vCPUs (Intel Xeon).", "r²SCAN single point with electric field gradients on a coarser k-mesh as a check (6 atoms, 1,176 k-points): 66 s on 4 vCPUs (Intel Xeon).", "r²SCAN single point (6 atoms, 576 k-points): 52 s on 4 vCPUs (AMD EPYC).", "Together these used 21 vCPU-minutes."]}}